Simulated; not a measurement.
{"formula": "Ba3ThSe7", "space_group": "Imm2", "property": "cell", "units": {"volume": "Å³ per atom", "a": "Å", "b": "Å", "c": "Å"}, "notes": ["A calculated cell leaves out zero-point and thermal expansion, unless its method names them.", "The starting structure is a calculated one from the Materials Project, with 11 atoms in the primitive cell.", "A method without structure_from relaxed the crystal itself. Its time sums all of its runs on this crystal, with any search of magnetic orders. A method with structure_from starts from that ground state, whose runs its time leaves out, and so does one with relaxed_again_from, which then relaxes the crystal by its own method. Runs on elements and free atoms, which many crystals share, are mostly left out too. Machines differ, so like runs' times can differ severalfold. K-points are counted before symmetry."], "calculated": {"the local density approximation": [{"method": "LDA", "program": "our DFT code", "values": {"volume": 29.63, "a": 5.711, "b": 12.244, "c": 9.322}, "vCPU_hours": 0.17, "longest_run": "Our DFT code, LDA relaxation (11 atoms, 72 k-points, 6 steps): 40 s on 4 vCPUs (Intel Xeon)"}], "GGAs": [{"method": "AM05", "program": "VASP 6.6.1", "values": {"volume": 31.01, "a": 5.79, "b": 12.43, "c": 9.478}}, {"method": "BLYP", "program": "our DFT code", "values": {"volume": 34.49, "a": 5.989, "b": 12.875, "c": 9.84}, "vCPU_hours": 0.12, "longest_run": "Our DFT code, BLYP relaxation (11 atoms, 72 k-points, 7 steps): 48 s on 4 vCPUs (Intel Xeon)"}, {"method": "PBE", "program": "VASP 6.6.1", "values": {"volume": 32.33, "a": 5.869, "b": 12.597, "c": 9.619}}, {"method": "PBE", "program": "our DFT code", "values": {"volume": 32.31, "a": 5.868, "b": 12.594, "c": 9.618}, "vCPU_hours": 0.1, "longest_run": "Our DFT code, PBE relaxation (11 atoms, 72 k-points, 5 steps): 39 s on 4 vCPUs (Intel Xeon)"}, {"method": "PBEsol", "program": "our DFT code", "values": {"volume": 30.56, "a": 5.767, "b": 12.367, "c": 9.426}, "vCPU_hours": 0.15, "longest_run": "Our DFT code, PBEsol single point with band energies (11 atoms, 72 k-points, bands at 78 k-points): 42 s on 4 vCPUs (Intel Xeon)"}, {"method": "PBEsol", "program": "VASP 6.6.1", "values": {"volume": 30.6, "a": 5.771, "b": 12.373, "c": 9.427}}, {"method": "revPBE", "program": "our DFT code", "values": {"volume": 33.34, "a": 5.923, "b": 12.723, "c": 9.733}, "vCPU_hours": 0.11, "longest_run": "Our DFT code, revPBE relaxation (11 atoms, 72 k-points, 6 steps): 43 s on 4 vCPUs (Intel Xeon)"}, {"method": "RPBE", "program": "our DFT code", "values": {"volume": 33.73, "a": 5.946, "b": 12.771, "c": 9.773}, "vCPU_hours": 0.086, "longest_run": "Our DFT code, RPBE single point with band energies (11 atoms, 32 k-points, bands at 57 k-points): 20 s on 4 vCPUs (AMD EPYC)"}], "GGAs with dispersion forces": [{"method": "BEEF-vdW", "program": "VASP 6.6.1", "values": {"volume": 32.92, "a": 5.888, "b": 12.668, "c": 9.711}}, {"method": "optB86b-vdW", "program": "VASP 6.6.1", "values": {"volume": 31.25, "a": 5.811, "b": 12.446, "c": 9.508}}, {"method": "optB88-vdW", "program": "VASP 6.6.1", "values": {"volume": 31.83, "a": 5.845, "b": 12.52, "c": 9.569}}, {"method": "rev-vdW-DF2", "program": "VASP 6.6.1", "values": {"volume": 31.35, "a": 5.816, "b": 12.464, "c": 9.515}}, {"method": "rVV10", "program": "VASP 6.6.1", "values": {"volume": 32.52, "a": 5.886, "b": 12.613, "c": 9.636}}, {"method": "vdW-DF-cx", "program": "VASP 6.6.1", "values": {"volume": 30.78, "a": 5.783, "b": 12.384, "c": 9.457}}, {"method": "vdW-DF2", "program": "VASP 6.6.1", "values": {"volume": 34.74, "a": 6.013, "b": 12.891, "c": 9.859}}, {"method": "vdW-DF3-opt2", "program": "VASP 6.6.1", "values": {"volume": 31.14, "a": 5.803, "b": 12.437, "c": 9.491}}], "meta-GGAs": [{"method": "LAK", "program": "VASP 6.6.1", "values": {"volume": 33.42, "a": 5.928, "b": 12.738, "c": 9.737}}, {"method": "MS2", "program": "VASP 6.6.1", "values": {"volume": 31.62, "a": 5.816, "b": 12.51, "c": 9.562}}, {"method": "revTPSS", "program": "VASP 6.6.1", "values": {"volume": 31.65, "a": 5.829, "b": 12.507, "c": 9.549}}, {"method": "r²SCAN", "program": "our DFT code", "values": {"volume": 32.15, "a": 5.858, "b": 12.574, "c": 9.602}, "vCPU_hours": 0.13, "longest_run": "Our DFT code, r²SCAN single point (11 atoms, 135 k-points): 22 s on 4 vCPUs (AMD EPYC)"}, {"method": "r²SCAN", "program": "VASP 6.6.1", "values": {"volume": 32.15, "a": 5.856, "b": 12.576, "c": 9.604}}, {"method": "r²SCAN+D4", "program": "our DFT code", "values": {"volume": 31.75, "a": 5.836, "b": 12.515, "c": 9.563}, "vCPU_hours": 0.14, "longest_run": "Our DFT code, r²SCAN+D4 single point with band energies (11 atoms, 32 k-points, bands at 28 k-points): 33 s on 4 vCPUs (Intel Xeon)"}, {"method": "r²SCAN+rVV10", "program": "our DFT code", "values": {"volume": 31.51, "a": 5.825, "b": 12.484, "c": 9.534}, "vCPU_hours": 0.24, "longest_run": "Our DFT code, r²SCAN+rVV10 relaxation (11 atoms, 32 k-points, 6 steps): 40 s on 4 vCPUs (AMD EPYC)"}, {"method": "r²SCAN-L", "program": "VASP 6.6.1", "values": {"volume": 31.95, "a": 5.847, "b": 12.539, "c": 9.587}}, {"method": "SCAN", "program": "VASP 6.6.1", "values": {"volume": 31.94, "a": 5.841, "b": 12.555, "c": 9.581}}], "hybrid functionals": [{"method": "B3LYP", "program": "our DFT code", "values": {"volume": 33.75, "a": 5.942, "b": 12.778, "c": 9.781}, "vCPU_hours": 1.2, "longest_run": "Our DFT code, B3LYP single point with band energies (11 atoms, 45 k-points, bands at 4 k-points): 3.0 min on 16 vCPUs (Intel Xeon)"}, {"method": "HSE06", "program": "our DFT code", "values": {"volume": 31.95, "a": 5.839, "b": 12.54, "c": 9.6}, "vCPU_hours": 0.68, "longest_run": "Our DFT code, HSE06 relaxation (11 atoms, 24 k-points, 6 steps): 56 s on 16 vCPUs (AMD EPYC)"}, {"method": "HSE06", "program": "VASP 6.6.1", "values": {"volume": 31.87, "a": 5.837, "b": 12.537, "c": 9.582}}, {"method": "HSE06+D3", "program": "our DFT code", "values": {"volume": 30.15, "a": 5.736, "b": 12.283, "c": 9.414}, "vCPU_hours": 0.67, "longest_run": "Our DFT code, HSE06+D3 relaxation (11 atoms, 24 k-points, 6 steps): 50 s on 16 vCPUs (AMD EPYC)"}, {"method": "HSEsol", "program": "our DFT code", "values": {"volume": 30.81, "a": 5.774, "b": 12.394, "c": 9.473}, "vCPU_hours": 1.8, "longest_run": "Our DFT code, HSEsol relaxation (11 atoms, 24 k-points, 5 steps): 4.3 min on 16 vCPUs (AMD EPYC)"}, {"method": "PBE0", "program": "our DFT code", "values": {"volume": 31.95, "a": 5.841, "b": 12.538, "c": 9.599}, "vCPU_hours": 0.73, "longest_run": "Our DFT code, PBE0 relaxation (11 atoms, 24 k-points, 6 steps): 68 s on 16 vCPUs (AMD EPYC)"}, {"method": "r²SCAN0", "program": "our DFT code", "values": {"volume": 31.97, "a": 5.842, "b": 12.546, "c": 9.594}, "vCPU_hours": 0.7, "longest_run": "Our DFT code, r²SCAN0 relaxation (11 atoms, 24 k-points, 6 steps): 74 s on 16 vCPUs (AMD EPYC)"}, {"method": "r²SCANh", "program": "our DFT code", "values": {"volume": 32.08, "a": 5.848, "b": 12.561, "c": 9.608}, "vCPU_hours": 0.59, "longest_run": "Our DFT code, r²SCANh relaxation (11 atoms, 24 k-points, 6 steps): 56 s on 16 vCPUs (AMD EPYC)"}]}, "without_a_value": [{"methods": ["revPBE+D3 in our DFT code"]}, {"methods": ["r²SCAN+D3 in our DFT code"]}, {"methods": ["r²SCAN in ABINIT"], "why": "Our set-up doesn't run it."}, {"methods": ["PBE+D3 in our DFT code"]}, {"methods": ["OFR2 in VASP"], "why": "Our set-up doesn't run it."}]}